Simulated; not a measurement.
{"formula": "BaMnO3", "space_group": "P6_3cm", "property": "dielectric response", "method": {"name": "r²SCAN+U (U = 1.7 eV on Mn) finite displacements for the vibrations and the Born charges, by forces and Berry phases, and HSE06 perturbation theory for the electronic permittivity, at 0 K, in its magnetic order and averaged over that order's domains", "program": "dft", "known_error": "In our tests of this method on magnetic insulators in which HSE06 gave a value, most of them with a U, the electronic permittivity was typically 5% from the measured one (12 crystals, whose mean errors reached 10%), and the static one typically 7% (15, many measured at room temperature, whose mean errors reached 21%)."}, "notes": ["Perturbation theory here doesn't take r²SCAN with spin, so the electronic permittivity is HSE06's, on the same structure.", "The indices and the reflectance, at normal incidence, hold well below the gap and above the vibrations, and the polarisability is by Clausius and Mossotti's relation. A single permittivity is a mean over directions, and the single index and the reflectance follow from the mean electronic permittivity. The principal indices are listed lowest first, and the birefringence is their spread.", "Tensors have x along a and y in the plane of a and b, and a Born tensor is that of the atom at its site's listed position, with a row for each direction of the field. An element's sites are numbered in the structure's order.", "The listed frequencies are harmonic, at Γ and transverse, with each degenerate set given once. Stability away from Γ wasn't calculated.", "The static permittivity is for a cell that keeps its shape, so it leaves out any part from a piezoelectric strain.", "The remaining notes are on the crystal's structure and ground state.", "In our tests on oxides, the gap in r²SCAN with a U missed measured ones by 0.5 eV on average, and was about as often too wide as too narrow.", "r²SCAN+U can choose the wrong magnetic order, or give one to a crystal that really has none."], "caution": "Some of these results are doubtful; see the notes after them.", "structure": {"cell": {"a": 9.906, "c": 4.868}, "sites": [["Ba", "6c", 0.3338, 0, 0], ["Mn", "2a", 0, 0, 0.1895], ["Mn", "4b", "1/3", "2/3", 0.2933], ["O", "6c", 0.1477, 0, 0.4375], ["O", "12d", 0.1856, 0.5188, 0.5448]], "relaxed_in": "r²SCAN+U (U = 1.7 eV on Mn)", "starting_structure": "a measured one from the Crystallography Open Database"}, "values": {"static_permittivity": 23.4, "electronic_permittivity": 4.52, "ionic_permittivity": 18.8, "refractive_index": 2.13, "principal_refractive_indices": [1.95, 1.95, 2.444], "birefringence": 0.494, "reflectance_below_the_gap": 0.13, "electronic_polarisability_Å3_per_formula_unit": 8.89, "static_permittivity_tensor": [[12.3, 0, 0], [0, 12.3, 0], [0, 0, 45.5]], "electronic_permittivity_tensor": [[3.8, 0, 0], [0, 3.8, 0], [0, 0, 5.97]], "born_charges_e": [{"site": "Ba", "mean": 2.97, "tensor": [[3.16, 0, -0.18], [0, 3.16, 0], [-0.02, 0, 2.59]]}, {"site": "Mn1", "mean": 3.39, "tensor": [[1.95, 0, 0], [0, 1.95, 0], [0, 0, 6.27]]}, {"site": "Mn2", "mean": 3.38, "tensor": [[1.93, 0, 0], [0, 1.93, 0], [0, 0, 6.29]]}, {"site": "O1", "mean": -2.12, "tensor": [[-2.18, 0, 0.15], [0, -1.22, 0], [0.09, 0, -2.96]]}, {"site": "O2", "mean": -2.12, "tensor": [[-1.47, -0.4, 0.06], [-0.39, -1.92, 0.09], [0.04, 0.06, -2.96]]}], "infrared_active_frequencies_cm-1": [46, 55, 57, 97, 139, 151, 155, 260, 292, 361, 386, 391, 403, 407, 414, 422, 426, 545, 609, 656, 665, 669], "permittivity_that_each_adds": [2.02, 7.5, 0.13, 0.0, 4.81, 0.0, 0.01, 0.0, 0.0, 0.0, 2.84, 0.8, 0.07, 0.01, 0.0, 0.0, 0.0, 0.0, 0.64, 0.0, 0.0, 0.0], "other_optical_frequencies_cm-1": [23, 57, 72, 83, 88, 97, 115, 137, 152, 155, 172, 178, 259, 260, 265, 289, 340, 358, 384, 404, 410, 417, 422, 452, 453, 460, 538, 546, 556, 557, 559, 616, 618, 653, 656, 663], "highest_polar_longitudinal_frequency_cm-1": 689}, "measured": ["The measured highest Raman-active phonon that isn't an LO mode is 661 cm⁻¹, at 10 K, by Raman scattering, on a polycrystal (Kamba et al., arXiv:1705.02143, 2017).", "A measured frequency includes anharmonicity, which a harmonic one leaves out, and a mode that the measurement doesn't see can lie higher."], "ground_state": {"method": "r²SCAN+U", "program": "dft", "energy_above_hull_meV_per_atom": 0, "magnetic_order": "antiferromagnetic"}, "notes_on_the_results": {"notes": ["Of the 18.8 that the ions add to the mean permittivity, 7.50 comes from the vibration at 55 cm⁻¹ (kinetic energy 38% Ba, 33% Mn and 29% O), 4.81 from that at 139 cm⁻¹ (43% Ba, 30% O and 27% Mn) and 2.84 from that at 386 cm⁻¹ (53% O and 47% Mn). The lowest vibration that adds 0.1 or more is at 46 cm⁻¹ (50% Mn and 44% O), and adds 2.02. The polar vibrations' mean frequency, weighted by what each adds and taken over inverse squares, is 71 cm⁻¹.", "The lowest optical vibration's kinetic energy is 52% Mn and 47% O, and the highest one's 100% O.", "The lowest vibration at Γ, at 23 cm⁻¹, is too near zero to tell whether the crystal would distort.", "For comparison, the crystal was relaxed again and calculated wholly in PBEsol, with a U of 3.9 eV on Mn. Its volume there is 1.3% smaller. Its gap on the k-mesh is then 2.45 eV. That gives a mean electronic permittivity of 5.18 and a static one of 19.9, with the lowest vibration at 39 cm⁻¹. That relaxation, and any run in PBEsol with phonons or Berry phases, count in this record's times, but not in its values."]}, "run_times": {"this_property": ["r²SCAN+U finite-difference Γ-point phonons with their ground state (30 atoms, 54 k-points, spin-polarised): 23 min on 16 vCPUs (AMD EPYC).", "r²SCAN+U single point with Berry-phase polarisation, 31 runs (30 atoms, 54 k-points, spin-polarised): 21 to 45 s each on 16 vCPUs (AMD EPYC), summing to 19 min.", "HSE06 single point (30 atoms, 16 k-points, spin-polarised): 86 s on 16 vCPUs (AMD EPYC).", "HSE06 DFPT permittivity and Born charges with their ground state (30 atoms, 16 k-points, further k-points of its own for the field's response, spin-polarised): 12 min on 32 vCPUs (AMD EPYC).", "PBEsol+U single point (30 atoms, 45 k-points, spin-polarised): 60 s on 4 vCPUs (AMD EPYC).", "PBEsol+U single point (30 atoms, 128 k-points, spin-polarised): 37 s on 16 vCPUs (AMD EPYC).", "PBEsol+U relaxation (30 atoms, 45 k-points, spin-polarised, 6 steps): 65 s on 16 vCPUs (AMD EPYC).", "PBEsol+U single point with band energies, 2 runs (30 atoms, 128 k-points, spin-polarised): 33 s (bands at 4 k-points) and 81 s (bands at 68 k-points) on 16 vCPUs (AMD EPYC).", "PBEsol+U DFPT Γ-point phonons, permittivity and Born charges with their ground state (30 atoms, 54 k-points, further k-points of its own for the field's response, spin-polarised): 6.2 min on 16 vCPUs (AMD EPYC).", "Together these used 20 vCPU-hours."]}}